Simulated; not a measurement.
{"formula": "SrAgP", "space_group": "P6_3/mmc", "property": "Bader charges", "method": {"name": "r²SCAN, with Bader's analysis of the density", "program": "our DFT code", "known_error": "In our tests on over 100 crystals, our DFT code's and VASP's mean charges of an element differed by 0.01 e in the median, and by about 0.3 e at most, in perchlorates, where our DFT code's match a calculation with all the electrons."}, "notes": ["A Bader charge is not an oxidation state: in a salt it's usually smaller, and in an alloy it also counts how the atoms share the space.", "Our own script averages the atoms' charges, and gives any maximum of the density on a bond between two like atoms of a non-metal or metalloid to those atoms."], "structure": {"cell": {"a": 4.407, "c": 8.318}, "sites": [["Sr", "2a", 0, 0, 0], ["Ag", "2c", "1/3", "2/3", 0.25], ["P", "2d", "1/3", "2/3", 0.75]], "relaxed_in": "r²SCAN", "starting_structure": "a measured one from the Crystallography Open Database"}, "values": {"mean_charges_e": {"Sr": 1.45, "Ag": -0.21, "P": -1.25}, "mean_basin_volumes_Å3": {"Sr": 18.7, "Ag": 22.9, "P": 28.4}}, "ground_state": {"method": "r²SCAN", "program": "our DFT code", "energy_above_hull_meV_per_atom": 0, "magnetic_order": "none"}, "notes_on_the_results": {"notes": ["The remaining notes are on the crystal's structure and ground state.", "At its size, the gap in r²SCAN is typically 20 to 40% too narrow, by our tests, and can be under half the real one."]}, "run_times": {"this_property": ["Our DFT code, r²SCAN single point with Bader charges (6 atoms, 405 k-points): 3 s on 4 vCPUs (AMD EPYC)."]}}